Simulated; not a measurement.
{"title": "Diffusion of Au through NbC, by C vacancies", "series": ["Au in conducting carbides, on a non-metal's site", "Guests in NbC, on the C site"], "method": "Plane-wave PAW DFT in our DFT code, in a neutral periodic cell of the ideal crystal, of fixed size, at 0 K, with no zero-point energy or spin–orbit coupling. The learned potential PET-OMat-S 1.0 proposed starting structures, and gives none of the values. r²SCAN relaxed them with quicker settings: a 2×2×2 k-mesh, a smearing of 0.2 eV, coarser grids, larger cores for a host's late metals, and plane waves that fade out around 390 eV. r²SCAN's energies are single points at those structures, on a 5×5×5 mesh (interpolated from a coarser one) with that cutoff at 450 eV and a search for lower electronic and magnetic states, and are extrapolated from a smearing of 0.1 eV to none. PBEsol, RPBE and optB86b-vdW gave single points on the coarse mesh, with spin only where r²SCAN has moments and with those structures stretched to each one's own lattice, and take r²SCAN's correction for the mesh.", "search": "The potential found 13 forms and tried 112 paths between them. r²SCAN then made 13 relaxations, screened the saddles that could matter by single points, and made 5 climbing-image elastic bands, from bent starts. No saddle's vibrations were calculated. The search allows one vacancy, within 5.8 Å of the guest, and at most one host atom on a wrong site, so it leaves out clusters of vacancies. This is diffusion through the perfect lattice, while in a real film grain boundaries are often much faster.", "definitions": "The migration barrier is the highest saddle of the lowest path found on which the guest can travel without end, over the defect's lowest form. The pair has to travel as a whole, so the vacancy must also get round the guest, or leave it and come back. A binding energy is positive where the two attract. The activation energies are the highest saddle over the lone guest on its site, with and without the cost of making the vacancy, and hold at low temperature while few guests are paired. But where a vacancy costs less than the binding energy, most guests on these sites are paired in equilibrium, so the one with equilibrium vacancies counts from the pair, and equals the migration barrier. Clusters aren't allowed for. A guest that prefers another sort of site has to pay that difference too. A removed host atom goes to a reservoir at either of two limits. Each is where the host meets that pure element (body-centred cubic Nb; diamond) or, if that comes first, where the other element's vacancies cost nothing. Each method has its own limits, which are named as in r²SCAN. These are outer bounds, which ignore antisites, the host's other compounds and any that the guest would form. A relaxation volume is by how much the defect would swell a free crystal, and directions are on the conventional cell's three axes.", "known_errors": "Against measurements, the main method's activation energies with equilibrium vacancies, taken at a pure element's chemical potential or midway between the two and not at these records' narrower limits, were 51% off on average (2.25 eV, and at worst 101% too high, for Mo in MoSi₂) for 10 cases in TiC, ZrC, NbC, NiAl, MoSi₂, TiSi₂, CoSi₂ and TiN, and 9 were too high. That misses our mark for the values. The other functionals erred alike. The cell's size and the search's limits explain a part. The rest, which wasn't tested, is probably that real samples are off stoichiometry, and diffuse by clusters of defects or along boundaries. So diffusion in a real film may be many decades faster. The barrier wasn't checked apart from the other terms. In tests, a final mesh 1.6 times as dense moved 9 barriers by 0.01 eV on average (0.4% of their size, and 0.03 eV at most), and 21 vacancies' formation energies by 0.03 eV on average (1.4% of their size, and 0.13 eV at most). Cells of twice the size moved 14 barriers by 0.09 eV on average (3.0% of their size, and 0.39 eV at most), and 12 vacancies' formation energies by 0.07 eV on average (2.3% of their size, and 0.29 eV at most). VASP in our DFT code's place moved 7 barriers by 0.01 eV on average (0.3% of their size, and 0.02 eV at most), and 4 vacancies' formation energies by 0.01 eV on average (0.3% of their size, and 0.02 eV at most). The search can miss a lower path or form. Of 53 routes that a test searched again, twice as hard and with other potentials, 4 ended with a saddle or a resting form over 0.1 eV lower, and 2 with one that much higher, by up to 23% of the barrier. Binding energies are less sure in proportion. The denser mesh moved 7 of them by 0.03 eV on average (9% of their size, and 0.06 eV at most), and the larger cells moved 10 by 0.04 eV (10%, and 0.14 eV at most).", "host": {"name": "NbC", "structure": "rock salt", "space_group": "Fm-3m (225)", "r²SCAN lattice constants, Å": [4.482, 4.482, 4.482], "r²SCAN bulk modulus, GPa": 311, "supercell": "128 sites, at least 12.68 Å from their images", "formation energy, eV per atom": {"r²SCAN": -0.69, "PBEsol": -0.63, "RPBE": -0.61, "optB86b-vdW": -0.65}, "r²SCAN mean Bader charges, e": {"Nb": 1.85, "C": -1.85}}, "values": {"migration barrier, eV": {"r²SCAN": 3.38, "PBEsol": 3.3, "RPBE": 3.12, "optB86b-vdW": 3.33}, "binding energy of the lowest pair, eV": {"r²SCAN": 0.0, "PBEsol": 0.01, "RPBE": 0.02, "optB86b-vdW": 0.01}, "activation energy at a fixed concentration of vacancies, eV": {"r²SCAN": 3.38, "PBEsol": 3.29, "RPBE": 3.1, "optB86b-vdW": 3.32}, "r²SCAN binding energy of a pair 5.49 Å apart, eV": 0.0, "the path's highest hop that moves the guest": {"in which": "the guest moves 3.01 Å", "its top over the lowest pair, eV": {"r²SCAN": 3.08, "PBEsol": 3.14, "RPBE": 2.91, "optB86b-vdW": 3.17}}, "directions": "That barrier is for travel in all three dimensions."}, "rates": {"about": "Each is log₁₀ of a rate in s⁻¹, as ν exp(−E/kT) with that functional's energy. ν is 11 THz, the frequency in a sine-shaped well of the limiting hop's r²SCAN height, length and mass. That leaves out the entropy and the number of equivalent hops, which can add two or more decades, and an error of 0.1 eV is 0.75 decades at 400 °C.", "one pair's passages over the highest saddle": {"100 °C": {"r²SCAN": -32.6, "PBEsol": -31.6, "RPBE": -29.2, "optB86b-vdW": -32.0}, "400 °C": {"r²SCAN": -12.3, "PBEsol": -11.7, "RPBE": -10.4, "optB86b-vdW": -11.9}, "800 °C": {"r²SCAN": -2.8, "PBEsol": -2.5, "RPBE": -1.6, "optB86b-vdW": -2.6}}}, "the lowest form, in r²SCAN": {"form": "The guest is on a site of C, 0.01 Å from its centre. Empty site: C (5.5 Å from the guest).", "guest's nearest atoms' distances, Å": {"Nb": [2.52, 2.52, 2.53, 2.53, 2.53, 2.53], "C": [3.17, 3.17, 3.17, 3.18, 3.18, 3.18, 3.18, 3.18, 3.19, 3.19, 3.19, 3.19]}, "guest's Bader charge, e": -0.99, "guest's Bader volume, Å³": 18.3, "guest's moment, μB": 0.0, "relaxation volume, Å³": 15.8, "atoms around the guest (x y z from it, Å)": "Nb -2.52 0.01 -0.01; Nb 0.01 -2.52 -0.01; Nb 0.02 0.02 -2.53; Nb 0.04 0.04 2.53; Nb 0.00 2.53 0.00; Nb 2.53 0.00 0.00; C -2.24 0.01 2.24; C 0.01 -2.24 2.24; C -2.24 -2.24 -0.01; C -2.24 2.26 0.00; C -2.25 0.00 -2.25; C 0.00 -2.25 -2.25; C 2.25 2.25 0.00; C 2.26 -2.24 0.00; C 0.00 2.26 -2.25; C 2.26 0.00 -2.25; C 0.02 2.26 2.25; C 2.26 0.02 2.25"}, "the highest saddle, in r²SCAN": {"on a hop in which": "an atom of C moves 3.15 Å", "that atom's nearest atoms' distances, Å": {"Nb": [2.01, 2.04, 2.2, 2.4], "Au": [2.12], "C": [2.37]}, "guest's nearest atoms' distances, Å": {"C": [2.12], "Nb": [2.49, 2.5, 2.5, 2.53, 2.55, 2.57]}, "guest's Bader charge, e": -0.86, "guest's Bader volume, Å³": 17.4, "guest's moment, μB": 0.0, "relaxation volume, Å³": 20.7, "atoms around the guest (x y z from it, Å)": "C 0.98 1.44 1.20; Nb 0.02 -0.01 -2.49; Nb -2.50 0.00 0.04; Nb 0.00 -2.50 0.01; Nb 2.52 -0.01 0.09; Nb 0.04 -0.03 2.55; Nb -0.11 2.56 -0.11; C 2.26 0.03 -2.19; C -2.24 0.00 -2.23; C 0.02 -2.24 -2.22; C -2.23 -2.24 0.03; C 2.27 -2.20 0.04; C -2.20 0.03 2.28; C 0.02 -2.21 2.29; C -2.23 2.28 0.02; C 0.01 2.28 -2.23; C 2.36 -0.08 2.37"}, "path": {"about": "Energies here are r²SCAN's with the quicker settings, over form A, which is the lowest with the final ones. These hops can be repeated without end, and each round advances the guest by 1.58 Å along [1 1 0] on average.", "forms": {"A": {"energy, eV": 0.0, "form": "The guest is on a site of C, 0.01 Å from its centre. Empty site: C (5.5 Å from the guest)."}, "B": {"energy, eV": 0.47, "form": "The guest is on a site of C, 0.08 Å from its centre. Empty site: C (3.1 Å from the guest)."}}, "hops": [{"from": "B", "to": "B", "in which": "an atom of C moves 3.15 Å", "top, eV": 3.39}, {"from": "B", "to": "B", "in which": "the guest moves 3.01 Å", "top, eV": 3.07}]}, "notes_on_the_results": {"doubts": ["In PBEsol and RPBE, unlike r²SCAN, this ideal crystal would gain by forming vacancies or its elements at any chemical potentials, so they have no values at the limits. In PBEsol that may come only from a slight distortion of the perfect supercell."]}, "run_times": ["r²SCAN relaxation of the perfect supercell, in our DFT code (128 atoms): 99 s on 16 vCPUs (AMD EPYC).", "r²SCAN single points at the full cutoff, on the fine mesh with a search for lower electronic states, and on the coarse mesh, in our DFT code, 2 runs (127 to 128 atoms): 481 to 531 s each on 16 vCPUs (AMD EPYC).", "single points in PBEsol, RPBE, optB86b-vdW, in our DFT code, 2 runs (127 to 128 atoms): 107 to 114 s each on 8 vCPUs (AMD EPYC).", "relaxations of a reference crystal or molecule in each functional, in our DFT code, 8 runs (1 to 8 atoms): 4 to 14 s each on 8 vCPUs (AMD EPYC, Intel Xeon).", "a search for forms and paths with the learned potential PET-OMat-S 1.0, which only proposes structures (127 atoms): 2,068 s on 8 vCPUs (Intel Xeon).", "a stretch of the search for the lowest path, which is many r²SCAN relaxations and elastic bands, in our DFT code (127 atoms): 123 s on one H100.", "r²SCAN single points at the full cutoff, on the fine mesh with a search for lower electronic states, and on the coarse mesh, in our DFT code, 4 runs (127 to 128 atoms): 32 to 34 s each on one H100.", "single points in PBEsol, RPBE, optB86b-vdW, in our DFT code, 2 runs (127 to 128 atoms): 14 to 18 s each on one H100.", "a search for single sites' forms with the learned potential PET-OMat-S 1.0, which only proposes structures, 2 runs (127 to 128 atoms): 57 to 370 s each on 4 vCPUs (AMD EPYC).", "r²SCAN relaxations of one site, in our DFT code, 2 runs (127 to 128 atoms): 92 to 97 s each on 8 vCPUs (AMD EPYC, AMD EPYC 9755)."]}